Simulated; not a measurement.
{"formula": "NaV2O5", "space_group": "Pmmn", "property": "the electronic and static permittivities, Born charges and optical vibrations at Γ", "method": {"name": "the dielectric response, starting from the crystal as relaxed in HSEsol", "program": "our DFT code", "as_run": ["Our DFT code calculated the response to a field and the vibrations at Γ by perturbation theory in HSEsol, for the relaxed crystal, in its magnetic order and averaged over that order's domains. The force constants come from a coarser k-mesh than usual, on which soft polar vibrations come out too soft."], "in_general": "Perturbation theory gives the electronic permittivity and, except in most magnets, the Born charges. Where it can't take the ground state's functional, another stands in. Harmonic vibrations give the ions' part. Against measurements, r²SCAN's electronic permittivity was typically 5% off (HSE06's 2%), at worst 31% high or 66% low, and the top frequency 3%. Across 120 crystals, r²SCAN's static permittivity was typically 4% off below 20, and 21% above. Our DFT code gives the electrons' response and force constants. A repeat uses VASP. Our own scripts take slopes where runs give only forces or Berry phases, impose symmetry and sum rules, find the modes, and apply Gonze and Lee's formulas."}, "notes": ["Our DFT code calculated the response to a field and the vibrations at Γ by perturbation theory in HSEsol, for the relaxed crystal, in its magnetic order and averaged over that order's domains. The force constants come from a coarser k-mesh than usual, on which soft polar vibrations come out too soft."], "caution": "Some of these results are doubtful; see the notes after them.", "values": {"electronic_permittivity": null, "static_permittivity": null, "refractive_index": null, "birefringence": null, "lowest_optical_vibration_at_Γ_in_cm⁻¹": null, "highest_vibration_at_Γ_without_the_longitudinal_shift_in_cm⁻¹": null, "highest_vibration_at_Γ_with_the_longitudinal_shift_in_cm⁻¹": null}, "structure": {"origin_choice": 2, "cell": {"a": 3.561, "b": 11.136, "c": 4.829}, "sites": [["Na", "2a", 0.25, 0.25, 0.134], ["V", "4e", 0.25, 0.5992, 0.395], ["O", "2b", 0.25, 0.75, 0.5215], ["O", "4e", 0.25, 0.072, 0.486], ["O", "4e", 0.25, 0.6169, 0.069]], "relaxed_in": "HSEsol", "starting_structure": "a measured one from the Crystallography Open Database"}, "notes_on_the_results": {"notes": ["This tool's values are printed only as calculated, and are too unsure to count as results. The response to a field didn't converge with the k-points of our usual mesh, and a run on a finer one gave no result. It has a soft vibration that may be polar, which may need a finer k-mesh than is used for a cell of this size.", "Electronic permittivity ε∞, with the ions held: 4.08 along a, 29.54 along b and 3.25 along c, with a mean of 12.29. Well below the gap and above the vibrations, the mean gives a refractive index of 3.506, and the birefringence is 3.634.", "Born charges in e, as means over directions: Na +0.37 (principal values −1.40, +1.09 and +1.41), V −0.12 (principal values −8.73, +4.10 and +4.27), O1 +10.04 (principal values −1.04, −0.87 and +32.03), O2 −4.48 (principal values −10.43, −3.69 and +0.69), O3 −0.61 (principal values −4.56, −0.69 and +3.43).", "The static permittivity is too unsure to count as a result. A vibration at Γ is imaginary, at 1246i cm⁻¹, so in HSEsol the crystal would distort, unless zero-point motion or heat holds it. The ions' response holds only at a minimum. Moving the atoms along the vibration at 1246i cm⁻¹ would lower the space group to Pmn2_1. From the electrons and the real vibrations alone, the static permittivity would be 8.71 along a, 36.8 along b and 6.14 along c, with a mean of 17.2.", "Optical vibrations at Γ, without the longitudinal shift, run from 1246i to 1062 cm⁻¹, and number 45. Other imaginary ones lie at 408i cm⁻¹. The lowest one's kinetic energy is 91% O, and the highest one's 74% O and 26% V. With the field that a long polar wave brings, the highest frequency in any direction is 1119 cm⁻¹.", "By site, the lowest vibration's kinetic energy is 74% O1 and 12% O2."], "on_the_method": {"caveats": ["This tool's values are printed only as calculated, and are too unsure to count as results. The response to a field didn't converge with the k-points of our usual mesh, and a run on a finer one gave no result. It has a soft vibration that may be polar, which may need a finer k-mesh than is used for a cell of this size.", "The static permittivity is too unsure to count as a result. A vibration at Γ is imaginary, at 1246i cm⁻¹, so in HSEsol the crystal would distort, unless zero-point motion or heat holds it.", "Other imaginary ones lie at 408i cm⁻¹."]}}, "run_times": {"this_calculation": ["Our DFT code, HSEsol DFPT Γ-point phonons with their ground state (32 atoms, 12 k-points, spin-polarised): 3.0 h on 32 vCPUs (Intel Xeon).", "Our DFT code, HSEsol single point (32 atoms, 18 k-points, spin-polarised): 4.0 min on 16 vCPUs (AMD EPYC).", "Our DFT code, HSEsol DFPT permittivity and Born charges with their ground state (32 atoms, 18 k-points, spin-polarised): 46 min on 32 vCPUs (AMD EPYC).", "Our DFT code, HSEsol DFPT permittivity and Born charges with their ground state, unfinished (32 atoms, 84 k-points, spin-polarised): 17 h on 32 vCPUs (AMD EPYC).", "Together these used 668 vCPU-hours."]}}